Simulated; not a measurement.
{"formula": "SrHf15O31", "space_group": "P1", "property": "effective masses", "method": {"name": "r²SCAN without spin–orbit coupling or phonons, as the bare bands' conductivity masses, averaged over each edge's carriers at 300 K", "program": "The DFT code and BoltzTraP2 26.3.1"}, "notes": ["A carrier's mass is the harmonic mean over directions.", "The distance to the next band is the least at one k-point, among the states within 0.1 eV of the edge.", "The calculated cell is nearly 4 copies of a smaller one. That folds the bands, so the next band can be the same one, brought from another wavevector.", "The remaining notes are on the crystal's structure and ground state.", "The gap in r²SCAN is typically 20 to 30% too narrow, by our tests."], "caution": "Some of these results are doubtful; see the notes after them.", "values": {"electron_mass_mₑ": 3.7, "electron_masses_by_direction_mₑ": {"along a": 1.6, "at 2° from the normal to the ac plane": 6.3, "along c": 26}, "electron_density_of_states_mass_mₑ": 3.5, "effective_density_of_conduction_states_at_300_K_per_cm3": 1.7e+20, "distance_to_the_next_conduction_band_eV": 0.92, "hole_mass_mₑ": 8.0, "hole_masses_by_direction_mₑ": {"at 6° from [1−1−1]": 5.6, "at 13° from [1−11]": 7.9, "at 6° from [110]": 14}, "hole_density_of_states_mass_mₑ": 7.7, "effective_density_of_valence_states_at_300_K_per_cm3": 5.4e+20, "distance_to_the_next_valence_band_eV": 0.02}, "structure": {"cell": {"a": 6.851, "b": 7.955, "c": 10.365, "alpha": 90.05, "beta": 90.13, "gamma": 92.01}, "sites": [["Sr", "1a", 0.001, 0.0013, -0.0016], ["Hf", "1a", 0.0034, 0.0113, 0.5029], ["Hf", "1a", 0.0167, 0.443, 0.4629], ["Hf", "1a", 0.0172, 0.4473, 0.9665], ["Hf", "1a", 0.2492, 0.7626, 0.7147], ["Hf", "1a", 0.2622, 0.197, 0.2518], ["Hf", "1a", 0.2687, 0.1976, 0.7559], ["Hf", "1a", 0.2762, 0.758, 0.2232], ["Hf", "1a", 0.4928, 0.5069, 0.5105], ["Hf", "1a", 0.5, 0.5141, 0.0007], ["Hf", "1a", 0.5124, 0.9444, 0.9618], ["Hf", "1a", 0.5205, 0.9523, 0.4665], ["Hf", "1a", 0.7464, 0.2577, 0.2114], ["Hf", "1a", 0.7491, 0.6757, 0.2657], ["Hf", "1a", 0.7551, 0.2618, 0.7155], ["Hf", "1a", 0.7658, 0.6906, 0.7516], ["O", "1a", 0.0386, 0.6345, 0.3113], ["O", "1a", 0.0437, 0.2635, 0.1207], ["O", "1a", 0.0465, 0.6241, 0.8206], ["O", "1a", 0.0511, 0.2423, 0.6054], ["O", "1a", 0.2068, 0.6084, 0.07], ["O", "1a", 0.2145, 0.585, 0.5687], ["O", "1a", 0.2177, 0.9601, 0.3604], ["O", "1a", 0.2497, 0.967, 0.8481], ["O", "1a", 0.2932, 0.3792, 0.3924], ["O", "1a", 0.2964, 0.9766, 0.1198], ["O", "1a", 0.2961, 0.9936, 0.6005], ["O", "1a", 0.2979, 0.3695, 0.9039], ["O", "1a", 0.4514, 0.7003, 0.8575], ["O", "1a", 0.4643, 0.3425, 0.1496], ["O", "1a", 0.4675, 0.335, 0.6486], ["O", "1a", 0.4764, 0.712, 0.363], ["O", "1a", 0.5429, 0.1312, 0.3309], ["O", "1a", 0.5431, 0.7386, 0.6131], ["O", "1a", 0.5504, 0.736, 0.1199], ["O", "1a", 0.5591, 0.1332, 0.8294], ["O", "1a", 0.6946, 0.0745, 0.088], ["O", "1a", 0.7172, 0.463, 0.3674], ["O", "1a", 0.7211, 0.0821, 0.5746], ["O", "1a", 0.7218, 0.4656, 0.8645], ["O", "1a", 0.7632, 0.8519, 0.8936], ["O", "1a", 0.7919, 0.4977, 0.1078], ["O", "1a", 0.795, 0.4867, 0.6045], ["O", "1a", 0.7995, 0.8773, 0.3844], ["O", "1a", 0.9664, 0.8358, 0.6448], ["O", "1a", 0.968, 0.2137, 0.357], ["O", "1a", 0.9809, 0.2311, 0.8448]], "relaxed_in": "r²SCAN", "starting_structure": "a calculated one from the Open Quantum Materials Database"}, "ground_state": {"method": "r²SCAN", "program": "dft", "energy_above_hull_meV_per_atom": 69, "magnetic_order": "none"}, "notes_on_the_results": {"on_the_method": {"known_error": "We have no test on bands as narrow as its electrons' and holes', whose masses depend strongly on the functional, and whose real carriers often hop as small polarons."}}, "run_times": {"this_property": ["r²SCAN single point with band energies, 5 runs (47 atoms, 18 k-points): from 70 s (bands at 50 k-points) to 6.6 min (bands at 320 k-points) on 16 vCPUs (AMD EPYC), summing to 23 min.", "BoltzTraP2, band interpolation and Boltzmann transport (47 atoms, 8 bands, 587 irreducible k-points): 8 s on 4 vCPUs (AMD EPYC).", "Together these used 6.2 vCPU-hours."]}}